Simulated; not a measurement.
{"material": "amorphous SiO₂/largely crystalline HfO₂ with an oxide layer of 50% Nb and 50% Sn", "family": "dipole layers between amorphous silica and largely crystalline hafnia", "design": {"dopant": "Sn", "codopant": "Nb", "share": 50}, "added_cations_1e14_per_cm2": {"Nb": 3.63, "Sn": 3.63}, "method": "Learned potentials made this structure. NEP89 quenched the two films, and PET-MAD relaxed them, and then, with every mass set to 25 u, melted the middle of the stack at 5000 K, held it at 3200 K for 4.5 ps, cooled it to 1400 K in 9 ps and then to 100 K, and relaxed it. r²SCAN at 500 eV (PAW, Γ point, dipole correction) then relaxed it for up to 12 steps, towards 0.12 eV/Å. Atoms tagged 0 stayed where the potentials put them, and those tagged 2 moved as one body. The undoped stacks' and crystalline oxides' values were calculated beforehand in the DFT code, with the same PAW files. A threshold shift is the vacuum step of a blank, which is the same stack with a layer of HfO₂, less this stack's.", "check_against_measurements": "This method missed its check: for six elements, differences between mean shifts were 0.32 V off, where 0.25 was allowed and predicting no change gives 0.44. That supports a large change's direction, and not its size. The other quantities are unchecked. No measured shift was compared for Nb. No measured shift was compared for Sn.", "limits": "There is no silicon channel, gate metal or fixed charge, and the layer was put at the interface by hand. The potentials have no explicit long-range electrostatics. PET-MAD's energies favour large dipoles more than r²SCAN's do, so it probably exaggerates differences between layers. The slab's free faces can set its gap. The melt's height is fixed by an assumed volume for each oxide, which the added thickness mostly repeats.", "note": "This is one small glass. Its step scatters from glass to glass by 0.6 to 1.2 V, depending on the layer, so only the mean of many is a prediction. A state's shares are as the DFT code divides it among the atoms, and another division would give other shares.", "zero_of_the_shifts": "The blank only adds HfO₂ to HfO₂, which should shift nothing, yet its vacuum step lies 0.26 ± 0.05 V from that of the stack with no layer, for an unknown cause. So the zero of these shifts is unsure by about that much, and those from the blank were mostly more negative than the measured ones. This layer's mean shift is negative from the blank and positive from the stack with no layer, so the calculation doesn't show which way it moves a threshold.", "threshold_shift_of_all_cells_V": {"mean": -0.095, "standard_error": 0.073, "cells": 119, "mean_from_the_stack_with_no_layer": 0.182}, "r2SCAN": {"vacuum_step_hafnia_less_silica_eV": -2.147, "slab_gap_eV": 3.022, "highest_filled_state_shares": {"O": 0.96, "Si": 0.03, "Hf": 0.0, "Nb": 0.0, "Sn": 0.01}, "lowest_empty_state_shares": {"O": 0.53, "Si": 0.02, "Hf": 0.03, "Nb": 0.06, "Sn": 0.36}, "threshold_shift_V": 0.622, "largest_force_left_eV_per_angstrom": 0.081, "dopants": {"Nb": {"effective_coordination_number": 4.46, "oxygen_bond_angstrom": 1.901, "share_of_its_oxygens_on_Si": 0.26, "share_of_its_oxygens_on_Hf": 0.47}, "Sn": {"effective_coordination_number": 4.72, "oxygen_bond_angstrom": 2.006, "share_of_its_oxygens_on_Si": 0.35, "share_of_its_oxygens_on_Hf": 0.29}}, "Si_O_Si_bridges": 42, "oxygens_on_one_Si": 12, "O_O_bonds": 0}, "structure_from_the_learned_potentials": {"cell_angstrom": [10.5, 10.5, 30.0], "elements": "O Si Si O O O Si O O O O Si O Si Si O Si Si O O O Si Si O O O O O O O O O Si O O O Si Si O O O Si O O O O Si O Si O Si O O O O Si O O Si Si O O Si Si O O Si O Si O O O Hf O O Hf O O Hf O O O Hf Hf Hf O O Hf O O Hf O O Hf O O O Hf O O O O O O Hf Hf O O O O O O O O O O O Hf Hf O O O O O O Hf Hf O O Hf O O Hf Hf Hf O O O O Hf O Hf Hf Hf Nb O O O O Sn Nb O O O O O O O O O O Sn Sn Sn Nb O O O Nb O", "tags": "11011110011110101111101110110111100101000000001100000110011111001001000012212211222112212211122211111112211121121222122111212212221122222111122111111111111111111111111111", "positions_angstrom": [[1.485, 2.504, 9.858], [1.682, 7.998, 9.63], [0.545, 3.571, 9.094], [0.616, 2.392, 12.392], [10.093, 4.257, 10.254], [8.531, 2.648, 11.702], [4.786, 2.495, 11.752], [4.433, 6.752, 5.507], [5.133, 9.379, 6.003], [9.132, 7.7, 12.391], [4.853, 5.477, 9.75], [9.249, 7.79, 10.821], [8.358, 9.034, 10.323], [8.955, 9.348, 7.144], [5.271, 10.098, 12.304], [5.259, 4.156, 5.563], [2.908, 3.012, 15.777], [0.383, 8.574, 14.278], [3.623, 3.17, 17.225], [5.187, 2.062, 10.23], [8.42, 5.079, 12.226], [8.358, 6.497, 8.397], [2.468, 9.571, 12.045], [5.758, 3.554, 12.514], [3.236, 2.987, 11.733], [4.256, 7.725, 7.945], [8.724, 6.527, 9.955], [2.319, 1.47, 15.826], [6.817, 6.023, 8.321], [5.048, 1.165, 12.696], [1.239, 9.084, 12.982], [6.657, 9.569, 12.965], [5.882, 0.692, 9.655], [9.848, 2.943, 8.12], [9.446, 10.3, 8.358], [3.915, 9.336, 12.775], [4.066, 5.213, 5.941], [1.887, 2.144, 11.404], [5.896, 3.523, 7.974], [5.955, 1.586, 6.048], [10.474, 4.151, 5.83], [6.244, 3.152, 6.428], [1.408, 8.662, 8.181], [2.59, 8.597, 5.94], [10.284, 9.016, 6.218], [8.441, 7.936, 7.718], [8.602, 4.102, 10.984], [9.722, 0.531, 11.156], [6.064, 0.06, 6.662], [7.864, 3.404, 6.241], [1.165, 8.214, 6.648], [2.559, 4.74, 5.494], [1.379, 4.453, 7.997], [7.485, 0.913, 9.68], [2.305, 0.613, 11.628], [1.242, 4.994, 6.445], [0.971, 6.608, 6.476], [2.456, 6.577, 9.464], [9.631, 1.693, 12.363], [8.814, 0.012, 9.875], [5.438, 10.021, 10.693], [7.292, 4.164, 10.025], [9.262, 3.897, 6.905], [3.867, 6.323, 8.734], [2.611, 8.844, 10.618], [5.434, 0.229, 8.161], [4.122, 8.143, 6.346], [0.292, 7.878, 10.387], [6.134, 4.733, 9.035], [9.126, 5.378, 7.547], [7.634, 10.082, 6.504], [3.843, 5.244, 7.54], [3.576, 2.444, 19.082], [5.576, 7.75, 22.69], [5.574, 10.473, 22.496], [0.188, 2.156, 18.755], [9.075, 7.749, 22.688], [7.327, 5.264, 24.451], [0.286, 7.473, 18.983], [4.044, 3.94, 20.273], [9.078, 10.473, 22.497], [0.324, 2.823, 24.501], [9.075, 3.971, 24.078], [8.9, 5.084, 20.462], [7.454, 2.508, 19.091], [3.824, 5.264, 24.451], [9.073, 2.499, 22.688], [2.032, 10.183, 20.339], [3.824, 8.072, 24.503], [7.325, 2.822, 24.506], [9.139, 10.128, 20.382], [7.165, 3.936, 20.583], [3.755, 9.912, 17.074], [9.076, 9.22, 24.08], [0.326, 8.072, 24.503], [0.326, 0.014, 24.454], [9.006, 6.316, 18.941], [2.29, 5.209, 20.393], [3.823, 9.154, 20.097], [7.805, 10.086, 16.33], [7.314, 6.486, 20.819], [0.15, 3.703, 17.381], [1.295, 9.184, 15.527], [0.324, 5.264, 24.451], [2.076, 3.97, 24.078], [7.41, 7.726, 19.032], [5.425, 6.811, 19.03], [5.89, 9.227, 18.423], [7.325, 0.013, 24.453], [3.809, 1.13, 20.754], [6.156, 4.68, 15.471], [9.077, 5.224, 22.494], [1.738, 3.421, 19.535], [2.076, 10.472, 22.496], [5.576, 5.224, 22.495], [5.576, 2.499, 22.691], [7.155, 1.218, 20.79], [5.576, 3.97, 24.078], [7.325, 6.635, 22.978], [0.358, 6.08, 20.716], [7.5, 7.079, 14.463], [6.393, 1.454, 15.379], [2.076, 2.498, 22.688], [6.07, 4.365, 18.389], [3.825, 2.823, 24.504], [3.825, 1.384, 22.979], [5.584, 5.254, 20.35], [7.326, 8.072, 24.505], [2.074, 5.224, 22.495], [2.076, 9.22, 24.079], [7.286, 9.162, 20.558], [3.872, 6.325, 20.99], [0.324, 6.634, 22.977], [5.576, 9.22, 24.08], [0.324, 1.384, 22.978], [2.075, 7.75, 22.687], [3.825, 0.014, 24.454], [0.376, 1.064, 20.724], [1.909, 4.265, 15.479], [3.791, 8.025, 18.329], [9.407, 9.211, 14.538], [7.324, 1.384, 22.98], [3.825, 6.635, 22.977], [5.612, 10.361, 20.278], [7.405, 8.889, 14.578], [0.313, 6.941, 14.386], [8.931, 1.0, 18.986], [0.063, 0.884, 16.956], [3.865, 3.026, 14.52], [8.81, 1.247, 15.893], [5.822, 5.706, 17.003], [9.169, 1.396, 13.916], [9.166, 8.792, 18.8], [2.313, 6.658, 18.997], [9.392, 4.767, 15.05], [0.414, 6.645, 17.128], [9.356, 3.375, 19.639], [0.435, 8.949, 20.588], [7.176, 6.922, 17.123], [5.771, 9.033, 15.442], [8.085, 2.571, 17.154], [5.771, 0.017, 16.814], [9.08, 6.158, 13.646], [5.782, 3.068, 14.426], [1.841, 10.409, 16.787], [2.059, 1.025, 18.667], [5.568, 1.336, 18.611], [4.24, 6.696, 16.809], [0.342, 5.053, 16.194], [1.728, 9.04, 18.333]]}, "structure_after_r2SCAN": {"cell_angstrom": [10.5, 10.5, 30.0], "elements": "O Si Si O O O Si O O O O Si O Si Si O Si Si O O O Si Si O O O O O O O O O Si O O O Si Si O O O Si O O O O Si O Si O Si O O O O Si O O Si Si O O Si Si O O Si O Si O O O Hf O O Hf O O Hf O O O Hf Hf Hf O O Hf O O Hf O O Hf O O O Hf O O O O O O Hf Hf O O O O O O O O O O O Hf Hf O O O O O O Hf Hf O O Hf O O Hf Hf Hf O O O O Hf O Hf Hf Hf Nb O O O O Sn Nb O O O O O O O O O O Sn Sn Sn Nb O O O Nb O", "tags": "11011110011110101111101110110111100101000000001100000110011111001001000012212211222112212211122211111112211121121222122111212212221122222111122111111111111111111111111111", "positions_angstrom": [[1.518, 2.521, 9.837], [1.71, 8.005, 9.621], [0.545, 3.571, 9.094], [0.689, 2.405, 12.359], [10.104, 4.264, 10.257], [8.569, 2.673, 11.719], [4.836, 2.518, 11.717], [4.433, 6.752, 5.507], [5.133, 9.379, 6.003], [9.174, 7.741, 12.371], [4.855, 5.476, 9.751], [9.277, 7.827, 10.795], [8.371, 9.071, 10.335], [8.955, 9.348, 7.144], [5.359, 10.128, 12.276], [5.259, 4.156, 5.563], [3.094, 3.118, 15.665], [0.523, 8.611, 14.232], [3.794, 3.31, 17.115], [5.186, 2.072, 10.19], [8.434, 5.102, 12.228], [8.358, 6.497, 8.397], [2.566, 9.594, 11.99], [5.839, 3.603, 12.402], [3.287, 3.012, 11.725], [4.256, 7.725, 7.945], [8.752, 6.553, 9.948], [2.454, 1.599, 15.729], [6.817, 6.023, 8.321], [5.154, 1.201, 12.662], [1.324, 9.112, 12.908], [6.763, 9.609, 12.904], [5.901, 0.71, 9.634], [9.848, 2.943, 8.12], [9.446, 10.3, 8.358], [3.998, 9.374, 12.751], [4.066, 5.213, 5.941], [1.955, 2.161, 11.367], [5.896, 3.523, 7.974], [5.955, 1.586, 6.048], [10.474, 4.151, 5.83], [6.244, 3.152, 6.428], [1.408, 8.662, 8.181], [2.59, 8.597, 5.94], [10.284, 9.016, 6.218], [8.441, 7.936, 7.718], [8.612, 4.121, 10.981], [9.772, 0.577, 11.097], [6.064, 0.06, 6.662], [7.864, 3.404, 6.241], [1.165, 8.214, 6.648], [2.559, 4.74, 5.494], [1.379, 4.453, 7.997], [7.502, 0.948, 9.665], [2.391, 0.631, 11.562], [1.242, 4.994, 6.445], [0.971, 6.608, 6.476], [2.452, 6.569, 9.461], [9.706, 1.715, 12.314], [8.824, 0.04, 9.858], [5.484, 10.031, 10.668], [7.308, 4.176, 10.02], [9.262, 3.897, 6.905], [3.867, 6.323, 8.734], [2.684, 8.843, 10.576], [5.434, 0.229, 8.161], [4.122, 8.143, 6.346], [0.324, 7.917, 10.392], [6.134, 4.733, 9.035], [9.126, 5.378, 7.547], [7.634, 10.082, 6.504], [3.843, 5.244, 7.54], [3.763, 2.562, 18.96], [5.788, 7.863, 22.553], [5.787, 10.586, 22.36], [0.384, 2.276, 18.626], [9.287, 7.862, 22.552], [7.539, 5.376, 24.314], [0.499, 7.57, 18.842], [4.252, 4.065, 20.125], [9.29, 10.586, 22.36], [0.537, 2.936, 24.364], [9.287, 4.083, 23.941], [9.116, 5.208, 20.322], [7.654, 2.631, 18.986], [4.036, 5.377, 24.314], [9.286, 2.612, 22.552], [2.237, 10.291, 20.208], [4.037, 8.185, 24.366], [7.537, 2.935, 24.37], [9.362, 10.225, 20.255], [7.383, 4.063, 20.461], [3.936, 10.04, 16.951], [9.289, 9.332, 23.943], [0.538, 8.184, 24.366], [0.538, 0.127, 24.317], [9.214, 6.433, 18.798], [2.504, 5.325, 20.261], [4.026, 9.274, 19.972], [7.952, 10.156, 16.268], [7.528, 6.608, 20.68], [0.41, 3.775, 17.228], [1.475, 9.248, 15.436], [0.536, 5.377, 24.314], [2.288, 4.082, 23.941], [7.624, 7.846, 18.894], [5.632, 6.918, 18.89], [6.065, 9.333, 18.306], [7.537, 0.125, 24.317], [4.016, 1.251, 20.626], [6.367, 4.758, 15.37], [9.289, 5.336, 22.357], [1.939, 3.528, 19.43], [2.288, 10.585, 22.36], [5.788, 5.337, 22.358], [5.788, 2.612, 22.554], [7.335, 1.348, 20.664], [5.788, 4.083, 23.941], [7.537, 6.748, 22.841], [0.568, 6.196, 20.58], [7.593, 7.124, 14.406], [6.593, 1.56, 15.304], [2.288, 2.611, 22.552], [6.279, 4.479, 18.266], [4.038, 2.936, 24.367], [4.037, 1.496, 22.842], [5.794, 5.37, 20.212], [7.538, 8.184, 24.368], [2.287, 5.336, 22.358], [2.288, 9.332, 23.942], [7.494, 9.288, 20.416], [4.088, 6.442, 20.855], [0.537, 6.747, 22.84], [5.788, 9.333, 23.943], [0.536, 1.496, 22.841], [2.287, 7.863, 22.55], [4.037, 0.126, 24.318], [0.587, 1.174, 20.6], [2.125, 4.38, 15.302], [4.003, 8.134, 18.19], [9.551, 9.239, 14.519], [7.537, 1.497, 22.843], [4.037, 6.748, 22.84], [5.811, 10.472, 20.149], [7.553, 8.938, 14.498], [0.435, 6.976, 14.32], [9.129, 1.112, 18.888], [0.229, 0.929, 16.863], [4.099, 3.053, 14.454], [8.966, 1.3, 15.825], [6.022, 5.82, 16.881], [9.287, 1.389, 13.863], [9.383, 8.903, 18.673], [2.53, 6.781, 18.877], [9.561, 4.799, 14.962], [0.648, 6.707, 17.012], [9.565, 3.505, 19.492], [0.653, 9.055, 20.465], [7.379, 7.032, 17.0], [5.922, 9.129, 15.362], [8.316, 2.675, 17.06], [5.939, 0.126, 16.701], [9.17, 6.199, 13.602], [6.003, 3.155, 14.306], [2.014, 10.513, 16.672], [2.257, 1.136, 18.539], [5.764, 1.441, 18.478], [4.447, 6.825, 16.674], [0.556, 5.138, 16.04], [1.925, 9.155, 18.212]]}, "run_times": ["melt and quench of 2 cells with the learned potential PET-MAD, 64 runs (170 atoms): 2,131 to 8,545 s each on 4 vCPUs (AMD EPYC, Intel Xeon).", "r²SCAN relaxation, 128 runs (170 atoms): 104 to 881 s each on 16 vCPUs (AMD EPYC, Intel Xeon).", "HSE06 single point, 3 runs (170 atoms): 659 to 1,040 s each on 16 vCPUs (AMD EPYC, Intel Xeon)."]}